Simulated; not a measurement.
{"material": "amorphous Ga₀.₇Ti₀.₃O₁N₀.₄₃ on monolayer MoS₂", "family": "amorphous insulators on monolayer channels", "design": {"channel": "MoS2", "host": "Ga", "guest": "Ti", "share": 0.3, "nitrogen": 0.3}, "what": "one periodic stack of amorphous Ga₀.₇Ti₀.₃O₁N₀.₄₃ and monolayer MoS₂, with two interfaces", "formula": "Ga38Mo12Ti16H8N24O57S24", "method": "A stack is periodic, with one perfect trigonal prismatic sheet of 12 formula units between the two faces of a film of the insulator. The film was melted and quenched alone by the learned potential PET-MAD, with every mass set to 25 u, and four hydrogens on each face, which extra anions balance (two H₂O in an oxide). Restraints kept it within 21 Å, the anions apart, and each hydrogen on an anion near its face. That potential, with D3's dispersion, laid the sheet on the film and set the stack's height. Then r²SCAN+rVV10 relaxed its atoms for up to about eight steps at Γ, and r²SCAN at one other k-point lined up the sheet and the film's middle by the potentials at their atoms. The insulator's edges are medians over 6 cells of the glass alone, which PET-MAD quenched and r²SCAN relaxed. They are from PBE0 with 1/ε∞ of exact exchange, in one snapshot of PET-MAD's zero-point and 300 K vibrations. The sheet is cut from the 2H crystal, as r²SCAN+rVV10 relaxes that. Its edges are the free sheet's in HSE06, each moved as spin–orbit coupling moves r²SCAN's. The code is our DFT code, but for the crystal, the spin–orbit shifts and the glass's ε∞, which are VASP's.", "check_against_measurements": {"summary": "This method failed its check, against 20 barriers for holes by photoemission on MoS₂ and WS₂ of one or more layers. A change of insulator was 1.31 eV off (root mean square), where 0.5 was allowed and predicting no change gives 1.28. The values were 1.0 eV off, and the worst, one each of TiO₂ and ZnO, 2.5 eV. Three changes of channel on silica were 0.95 eV off, against 0.57. Six conduction edges by internal photoemission were from 0.4 eV too low to 1.4 eV too high. These figures are from before hydrogen was tethered to the anions in the melt. The channel's gap, which the barrier for electrons subtracts, is unchecked, as are the density, the permittivity and the bonds.", "properties": {}}, "caveats": ["The barriers rest on the dipoles of the film's faces, which the potential and the assumed amount of hydrogen set, and the standard errors leave that out. The potential feels no long-range field, and nothing keeps a film unpolarised. So a stack's barriers are for the film's middle, between faces whose own can differ by 2 eV. An insulator that is grown on a sheet may meet it quite differently, and its screening of the sheet's gap isn't included.", "A stack has a gap if r²SCAN gives it over 0.3 eV at its one k-point. The others are averaged in, and the mean is unsound if they are the majority.", "By our own rule, a cell is partly crystallised if its cations' strongest Bragg peak is over half a perfect crystal's. Glassy ones have 0.15 to 0.4 of it, and some lie between.", "The hybrid's gaps of these glasses can miss those of real films by about 2 eV either way. Silica's is 9.9 eV against a measured 8.9 (Afanas'ev and Stesmans, 2000).", "The quick quench leaves defects in some films, such as molecules of water, or silicon with under four anions."], "this_stack": {"electron_barrier_ev": 0.42, "hole_barrier_ev": 1.653, "r2scan_gap_at_one_k_point_ev": 1.712}, "mean_of_all_stacks": {"electron_barrier_ev": 0.887, "hole_barrier_ev": 1.184, "percent_with_a_gap": 87.5}, "partly_crystallised": false, "strongest_bragg_peak_of_the_cations": 0.176, "closest_pair_across_without_hydrogen": {"atoms": "S–O", "angstrom": 2.99}, "hydrogens_on_no_anion": 0, "oxygens_with_two_or_more_hydrogens": 0, "quench_ps": 15.0, "structure_from_learned_potential": {"lattice_angstrom": [[11.0, 0.0, 0.0], [-5.5, 9.526, 0.0], [0.0, 0.0, 26.144]], "sites_fractional": [["Mo", 0.156, 0.6484, 0.0546], ["S", 0.8229, 0.3149, 0.9953], ["S", 0.822, 0.3151, 0.1143], ["Mo", 0.3232, 0.9813, 0.0542], ["S", 0.9888, 0.6473, 0.995], ["S", 0.9894, 0.6486, 0.114], ["Mo", 0.1563, 0.1481, 0.0543], ["S", 0.8225, 0.8152, 0.9949], ["S", 0.823, 0.8152, 0.1139], ["Mo", 0.3236, 0.4825, 0.0549], ["S", 0.9895, 0.1486, 0.9952], ["S", 0.989, 0.147, 0.114], ["Mo", 0.4905, 0.8155, 0.0545], ["S", 0.1539, 0.4793, 0.9967], ["S", 0.1564, 0.4829, 0.1144], ["Mo", 0.4911, 0.3153, 0.0544], ["S", 0.1564, 0.9818, 0.9947], ["S", 0.1565, 0.9817, 0.1136], ["Mo", 0.6567, 0.6488, 0.0545], ["S", 0.324, 0.316, 0.9953], ["S", 0.3247, 0.3155, 0.1136], ["Mo", 0.8225, 0.9813, 0.0545], ["S", 0.4905, 0.6491, 0.9952], ["S", 0.4905, 0.6495, 0.114], ["Mo", 0.6567, 0.1478, 0.0546], ["S", 0.3235, 0.8143, 0.9949], ["S", 0.3235, 0.8155, 0.1138], ["Mo", 0.8227, 0.4813, 0.0547], ["S", 0.4908, 0.1481, 0.995], ["S", 0.4898, 0.1482, 0.1139], ["Mo", 0.9892, 0.8147, 0.0542], ["S", 0.6574, 0.4825, 0.995], ["S", 0.6566, 0.4825, 0.114], ["Mo", 0.9883, 0.3139, 0.0554], ["S", 0.6567, 0.9818, 0.9951], ["S", 0.6565, 0.9819, 0.114], ["O", 0.2443, 0.9956, 0.3459], ["N", 0.0649, 0.3201, 0.5103], ["Ga", 0.0926, 0.2444, 0.2708], ["O", 0.5671, 0.8124, 0.6434], ["Ga", 0.2356, 0.9859, 0.5068], ["O", 0.8142, 0.4011, 0.6695], ["O", 0.4568, 0.7101, 0.8179], ["O", 0.4356, 0.1511, 0.5192], ["O", 0.3523, 0.6412, 0.714], ["Ga", 0.8564, 0.2432, 0.826], ["O", 0.5238, 0.7989, 0.4514], ["N", 0.835, 0.6209, 0.5881], ["O", 0.0252, 0.5768, 0.4907], ["Ga", 0.041, 0.4187, 0.3645], ["Ga", 0.5401, 0.9485, 0.6102], ["O", 0.3328, 0.7236, 0.5242], ["Ga", 0.9398, 0.374, 0.4831], ["N", 0.0642, 0.548, 0.5971], ["O", 0.4477, 0.4522, 0.3709], ["Ga", 0.0703, 0.8498, 0.3424], ["Ga", 0.0973, 0.3971, 0.5806], ["Ga", 0.0229, 0.1112, 0.516], ["O", 0.3556, 0.247, 0.7802], ["O", 0.4848, 0.9573, 0.3727], ["N", 0.8257, 0.5934, 0.7346], ["O", 0.6946, 0.5148, 0.3469], ["N", 0.6306, 0.1077, 0.6515], ["Ti", 0.9609, 0.5825, 0.6461], ["Ti", 0.9131, 0.824, 0.4355], ["Ga", 0.1867, 0.3921, 0.853], ["Ga", 0.7721, 0.4054, 0.7441], ["N", 0.6144, 0.683, 0.5323], ["O", 0.6102, 0.1026, 0.4564], ["N", 0.6871, 0.0925, 0.8503], ["Ti", 0.5438, 0.1131, 0.8242], ["O", 0.6876, 0.717, 0.407], ["Ga", 0.6785, 0.6215, 0.7122], ["Ti", 0.0949, 0.4994, 0.7486], ["N", 0.7562, 0.0223, 0.3701], ["Ti", 0.5384, 0.3509, 0.3901], ["O", 0.1388, 0.2604, 0.6074], ["O", 0.895, 0.12, 0.7886], ["O", 0.9642, 0.723, 0.2909], ["Ga", 0.9637, 0.1044, 0.6206], ["O", 0.5321, 0.4901, 0.8611], ["N", 0.2967, 0.8885, 0.4574], ["Ga", 0.1938, 0.14, 0.3737], ["O", 0.2316, 0.2267, 0.3099], ["Ga", 0.6138, 0.2493, 0.491], ["O", 0.2484, 0.272, 0.8755], ["N", 0.5888, 0.4003, 0.4597], ["O", 0.0039, 0.3331, 0.7011], ["N", 0.3538, 0.1916, 0.4187], ["O", 0.8243, 0.6719, 0.4796], ["O", 0.9949, 0.3078, 0.8764], ["Ga", 0.3492, 0.4084, 0.748], ["O", 0.9201, 0.4101, 0.7863], ["N", 0.1504, 0.8652, 0.564], ["Ti", 0.8237, 0.2375, 0.6563], ["O", 0.9136, 0.4326, 0.3277], ["O", 0.7378, 0.8189, 0.8286], ["Ga", 0.6166, 0.5947, 0.4651], ["O", 0.3461, 0.8589, 0.6193], ["Ga", 0.9674, 0.826, 0.5912], ["Ti", 0.5651, 0.8457, 0.3858], ["N", 0.6225, 0.2302, 0.7639], ["O", 0.1235, 0.1091, 0.7185], ["O", 0.1988, 0.6698, 0.7887], ["O", 0.1596, 0.5319, 0.4169], ["Ga", 0.3313, 0.4246, 0.3166], ["O", 0.2817, 0.1168, 0.6251], ["Ga", 0.5467, 0.0791, 0.716], ["N", 0.9121, 0.9628, 0.5726], ["N", 0.591, 0.5907, 0.6485], ["O", 0.9912, 0.9657, 0.3661], ["O", 0.0765, 0.6031, 0.7004], ["O", 0.3244, 0.5423, 0.5947], ["Ga", 0.6724, 0.1351, 0.3856], ["Ti", 0.4123, 0.3068, 0.8517], ["Ga", 0.8815, 0.5695, 0.3441], ["N", 0.2497, 0.5594, 0.8892], ["Ti", 0.6213, 0.6378, 0.337], ["Ti", 0.4264, 0.6098, 0.6542], ["O", 0.2066, 0.1514, 0.5145], ["O", 0.1091, 0.8959, 0.7785], ["Ga", 0.8501, 0.9719, 0.3198], ["Ga", 0.139, 0.6994, 0.4384], ["N", 0.4854, 0.5282, 0.2714], ["O", 0.1786, 0.3335, 0.2129], ["Ga", 0.4134, 0.6113, 0.5286], ["N", 0.1816, 0.3823, 0.7783], ["O", 0.8991, 0.2349, 0.596], ["O", 0.7884, 0.3667, 0.5186], ["N", 0.3783, 0.4663, 0.4802], ["Ga", 0.7126, 0.9617, 0.808], ["N", 0.8019, 0.8212, 0.7157], ["Ti", 0.4013, 0.7732, 0.7683], ["Ga", 0.0329, 0.2072, 0.7403], ["O", 0.0733, 0.9198, 0.4636], ["Ga", 0.4681, 0.9061, 0.4872], ["N", 0.8689, 0.9861, 0.4728], ["Ga", 0.8733, 0.5689, 0.5241], ["O", 0.4683, 0.3844, 0.5705], ["Ga", 0.5868, 0.6484, 0.8242], ["Ga", 0.1991, 0.4, 0.4529], ["O", 0.7588, 0.7843, 0.3028], ["Ga", 0.9019, 0.1136, 0.4197], ["N", 0.0405, 0.8119, 0.6598], ["O", 0.1552, 0.4102, 0.3146], ["Ga", 0.7008, 0.9075, 0.6963], ["Ga", 0.3651, 0.0187, 0.4001], ["O", 0.4801, 0.1935, 0.8707], ["O", 0.6, 0.2395, 0.3637], ["N", 0.002, 0.7095, 0.3938], ["Ga", 0.3224, 0.2976, 0.6186], ["O", 0.9269, 0.0907, 0.2686], ["O", 0.3811, 0.9373, 0.8052], ["O", 0.8879, 0.2845, 0.4183], ["Ti", 0.9462, 0.7892, 0.7273], ["O", 0.3442, 0.0168, 0.7068], ["O", 0.5348, 0.548, 0.7606], ["O", 0.3438, 0.4033, 0.6778], ["Ti", 0.2339, 0.9415, 0.6366], ["Ti", 0.3867, 0.2893, 0.49], ["O", 0.129, 0.7757, 0.8851], ["O", 0.8639, 0.0805, 0.6797], ["Ti", 0.2435, 0.07, 0.749], ["Ti", 0.6326, 0.5607, 0.5852], ["Ga", 0.7332, 0.8886, 0.5281], ["N", 0.5865, 0.9314, 0.7462], ["Ga", 0.188, 0.8143, 0.8211], ["O", 0.4908, 0.7044, 0.3417], ["O", 0.6013, 0.9518, 0.5438], ["O", 0.1024, 0.2335, 0.4089], ["Ga", 0.2059, 0.7227, 0.5703], ["H", 0.5031, 0.4617, 0.2499], ["H", 0.8908, 0.7439, 0.2804], ["H", 0.1372, 0.2708, 0.1848], ["H", 0.4722, 0.5919, 0.2468], ["H", 0.1482, 0.7025, 0.8959], ["H", 0.3113, 0.562, 0.9185], ["H", 0.9959, 0.3777, 0.8993], ["H", 0.3163, 0.6403, 0.8664]]}, "structure_after_r2scan": {"lattice_angstrom": [[11.0, 0.0, 0.0], [-5.5, 9.526, 0.0], [0.0, 0.0, 26.144]], "sites_fractional": [["Mo", 0.1502, 0.6013, 0.0531], ["S", 0.8167, 0.2673, 0.994], ["S", 0.8163, 0.2676, 0.1136], ["Mo", 0.3169, 0.935, 0.0537], ["S", 0.9834, 0.6007, 0.9934], ["S", 0.9841, 0.6016, 0.113], ["Mo", 0.15, 0.1009, 0.0539], ["S", 0.8167, 0.7677, 0.9936], ["S", 0.8172, 0.7673, 0.1132], ["Mo", 0.3169, 0.4343, 0.0538], ["S", 0.9835, 0.1008, 0.994], ["S", 0.9829, 0.1002, 0.1138], ["Mo", 0.4835, 0.7679, 0.0536], ["S", 0.148, 0.4312, 0.9949], ["S", 0.1497, 0.4357, 0.113], ["Mo", 0.4845, 0.2676, 0.0538], ["S", 0.1505, 0.9357, 0.9938], ["S", 0.1497, 0.934, 0.1133], ["Mo", 0.6505, 0.6011, 0.0535], ["S", 0.3178, 0.2675, 0.9944], ["S", 0.3176, 0.2676, 0.1132], ["Mo", 0.8168, 0.934, 0.0536], ["S", 0.4836, 0.601, 0.9939], ["S", 0.4836, 0.6012, 0.1134], ["Mo", 0.65, 0.1007, 0.0537], ["S", 0.3174, 0.7693, 0.9938], ["S", 0.3165, 0.7677, 0.1132], ["Mo", 0.8173, 0.4345, 0.0536], ["S", 0.4839, 0.101, 0.9938], ["S", 0.4837, 0.1008, 0.1135], ["Mo", 0.9837, 0.7679, 0.0532], ["S", 0.6505, 0.4342, 0.9938], ["S", 0.651, 0.4349, 0.1134], ["Mo", 0.9826, 0.2666, 0.0542], ["S", 0.6503, 0.9343, 0.9938], ["S", 0.6501, 0.9341, 0.1134], ["O", 0.2443, 0.0083, 0.3471], ["N", 0.0565, 0.3246, 0.5101], ["Ga", 0.0974, 0.2539, 0.2699], ["O", 0.5696, 0.8243, 0.6441], ["Ga", 0.2388, 0.999, 0.5073], ["O", 0.8152, 0.4132, 0.669], ["O", 0.456, 0.7197, 0.8178], ["O", 0.4346, 0.1613, 0.5199], ["O", 0.3572, 0.6556, 0.7143], ["Ga", 0.8572, 0.2561, 0.8275], ["O", 0.5315, 0.8156, 0.451], ["N", 0.8366, 0.6332, 0.5885], ["O", 0.0259, 0.583, 0.4892], ["Ga", 0.0447, 0.4315, 0.3627], ["Ga", 0.5412, 0.9591, 0.6105], ["O", 0.335, 0.7341, 0.5235], ["Ga", 0.9331, 0.3798, 0.4827], ["N", 0.0642, 0.5595, 0.5963], ["O", 0.4479, 0.4642, 0.3709], ["Ga", 0.0715, 0.8609, 0.3422], ["Ga", 0.0896, 0.4046, 0.5797], ["Ga", 0.0217, 0.1208, 0.5163], ["O", 0.3548, 0.2584, 0.781], ["O", 0.4844, 0.9717, 0.3728], ["N", 0.8305, 0.6054, 0.7329], ["O", 0.6956, 0.5263, 0.3474], ["N", 0.6298, 0.1191, 0.6516], ["Ti", 0.9639, 0.5947, 0.6474], ["Ti", 0.9207, 0.8415, 0.4353], ["Ga", 0.1881, 0.4068, 0.8531], ["Ga", 0.7724, 0.4161, 0.7438], ["N", 0.6159, 0.6921, 0.5313], ["O", 0.6122, 0.1157, 0.4569], ["N", 0.6865, 0.105, 0.8505], ["Ti", 0.543, 0.1251, 0.8245], ["O", 0.6982, 0.7288, 0.4077], ["Ga", 0.6816, 0.6339, 0.7121], ["Ti", 0.0939, 0.5104, 0.7501], ["N", 0.7563, 0.0345, 0.3696], ["Ti", 0.5377, 0.3634, 0.3907], ["O", 0.138, 0.2754, 0.6086], ["O", 0.896, 0.1337, 0.7896], ["O", 0.9646, 0.7329, 0.2911], ["Ga", 0.9642, 0.1162, 0.6214], ["O", 0.5305, 0.502, 0.8605], ["N", 0.2986, 0.8992, 0.4577], ["Ga", 0.1957, 0.1519, 0.3741], ["O", 0.235, 0.238, 0.3104], ["Ga", 0.6119, 0.2609, 0.4919], ["O", 0.2467, 0.2848, 0.8756], ["N", 0.5901, 0.4148, 0.4608], ["O", 0.001, 0.3437, 0.7023], ["N", 0.3551, 0.2043, 0.4194], ["O", 0.8403, 0.6922, 0.4816], ["O", 0.9967, 0.322, 0.8771], ["Ga", 0.3513, 0.4216, 0.7484], ["O", 0.9199, 0.4227, 0.7872], ["N", 0.1492, 0.8733, 0.563], ["Ti", 0.8225, 0.2477, 0.6571], ["O", 0.9133, 0.4427, 0.328], ["O", 0.7385, 0.8318, 0.8284], ["Ga", 0.6405, 0.6125, 0.4665], ["O", 0.3471, 0.8716, 0.6185], ["Ga", 0.9677, 0.8372, 0.5906], ["Ti", 0.5646, 0.8628, 0.3851], ["N", 0.6218, 0.2421, 0.7637], ["O", 0.1235, 0.122, 0.7186], ["O", 0.1993, 0.683, 0.7886], ["O", 0.1614, 0.541, 0.4157], ["Ga", 0.3343, 0.4362, 0.3151], ["O", 0.2719, 0.1255, 0.625], ["Ga", 0.5465, 0.0898, 0.7163], ["N", 0.9127, 0.9755, 0.5728], ["N", 0.5957, 0.6039, 0.6479], ["O", 0.9898, 0.9741, 0.3659], ["O", 0.0803, 0.6136, 0.7001], ["O", 0.3314, 0.5589, 0.595], ["Ga", 0.678, 0.1525, 0.3866], ["Ti", 0.4112, 0.3188, 0.8529], ["Ga", 0.882, 0.5805, 0.3445], ["N", 0.2448, 0.5731, 0.8892], ["Ti", 0.6244, 0.6508, 0.338], ["Ti", 0.4289, 0.6222, 0.6544], ["O", 0.2057, 0.1616, 0.516], ["O", 0.1101, 0.9084, 0.7777], ["Ga", 0.8505, 0.9832, 0.3198], ["Ga", 0.1409, 0.7103, 0.4381], ["N", 0.4916, 0.542, 0.2719], ["O", 0.1997, 0.3479, 0.2153], ["Ga", 0.415, 0.6209, 0.5277], ["N", 0.1831, 0.3961, 0.7784], ["O", 0.8965, 0.2447, 0.5967], ["O", 0.7875, 0.3785, 0.5194], ["N", 0.3641, 0.4658, 0.4835], ["Ga", 0.7139, 0.9753, 0.8086], ["N", 0.8041, 0.8342, 0.7162], ["Ti", 0.4015, 0.7844, 0.7684], ["Ga", 0.0331, 0.2199, 0.7412], ["O", 0.0839, 0.9416, 0.4603], ["Ga", 0.4694, 0.9168, 0.4873], ["N", 0.8704, 0.9946, 0.4723], ["Ga", 0.882, 0.5811, 0.5262], ["O", 0.4682, 0.3948, 0.5709], ["Ga", 0.5882, 0.6611, 0.8239], ["Ga", 0.1912, 0.4059, 0.4533], ["O", 0.7599, 0.7964, 0.3031], ["Ga", 0.9012, 0.1217, 0.4195], ["N", 0.0413, 0.8225, 0.6597], ["O", 0.1568, 0.4208, 0.313], ["Ga", 0.7014, 0.9188, 0.6972], ["Ga", 0.3648, 0.0312, 0.4013], ["O", 0.4811, 0.2065, 0.8708], ["O", 0.603, 0.2547, 0.365], ["N", 0.0056, 0.7208, 0.3934], ["Ga", 0.3207, 0.3095, 0.6185], ["O", 0.9299, 0.1033, 0.269], ["O", 0.3808, 0.9502, 0.8049], ["O", 0.8848, 0.2924, 0.4177], ["Ti", 0.9476, 0.8014, 0.7274], ["O", 0.3444, 0.0304, 0.7061], ["O", 0.5377, 0.5603, 0.7603], ["O", 0.3486, 0.4167, 0.6781], ["Ti", 0.2335, 0.9528, 0.636], ["Ti", 0.3831, 0.3032, 0.4906], ["O", 0.1241, 0.7871, 0.8845], ["O", 0.8628, 0.092, 0.6802], ["Ti", 0.2443, 0.0836, 0.7486], ["Ti", 0.634, 0.5697, 0.5853], ["Ga", 0.7338, 0.8985, 0.5275], ["N", 0.5876, 0.9446, 0.7469], ["Ga", 0.1884, 0.8273, 0.8212], ["O", 0.4944, 0.7171, 0.3429], ["O", 0.6025, 0.9617, 0.544], ["O", 0.1005, 0.2418, 0.4087], ["Ga", 0.2083, 0.7337, 0.5697], ["H", 0.5117, 0.4778, 0.25], ["H", 0.8926, 0.7536, 0.279], ["H", 0.2068, 0.2873, 0.1902], ["H", 0.4797, 0.6074, 0.2475], ["H", 0.1438, 0.7149, 0.8965], ["H", 0.2935, 0.5701, 0.9219], ["H", 0.9993, 0.3912, 0.9007], ["H", 0.32, 0.6557, 0.8693]]}, "definitions": "The barrier for holes is the channel's valence edge less the insulator's, and that for electrons is the insulator's conduction edge less the channel's. By our own rule, the glass's valence edge passes over one filled level for every 20 anions, which in oxides usually puts it 0.2 to 0.7 eV under the highest, and with nitrogen can put it further. Its conduction edge passes over up to as many empty levels that are spread over fewer than ten atoms.", "run_times": ["r²SCAN and HSE06 on the channel in our DFT code, 2 runs (3 to 12 atoms): 8 to 30 s each on 16 vCPUs (AMD EPYC, Intel Xeon).", "melt, quench and vibrations of the glass with PET-MAD, 6 runs (122 atoms): 1,941 to 3,144 s each on 4 vCPUs (AMD EPYC).", "r²SCAN relaxation of the glass in our DFT code, 6 runs (122 atoms): 311 to 630 s each on 16 vCPUs (AMD EPYC, Intel Xeon).", "levels of the glass in our DFT code, once with HSE06 and twice with dielectric-dependent PBE0, 6 runs (122 atoms): 480 to 1,030 s each on 16 vCPUs (AMD EPYC, Intel Xeon).", "melt and quench of the film with PET-MAD, 16 runs (143 atoms): 1,013 to 3,450 s each on 4 vCPUs (AMD EPYC, Intel Xeon).", "relaxation of the sheet on the film with PET-MAD and D3, 16 runs (179 atoms): 455 to 919 s each on 4 vCPUs (AMD EPYC).", "r²SCAN+rVV10 relaxation of the stack in our DFT code, 16 runs (179 atoms): 74 to 144 s each on 16 vCPUs (AMD EPYC, Intel Xeon)."]}